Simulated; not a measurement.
{"formula": "RbCuCoSe3", "space_group": "P2_1/m", "property": "relaxed structure and formation energy", "method": {"name": "r²SCAN", "program": "dft", "known_error": "On compounds other than oxides and halides in our tests, it missed measured formation enthalpies by 0.06 eV per atom and volumes by 1.6% on average. Its competing phases and elements may have used any of our builds. Put on one zero, their energies agreed within 0.13 meV per atom in nine of ten, but about one magnetic run in fifty ended in another state."}, "notes": ["A learned potential took the relaxation's first steps, and DFT finished it. No distortion of lower symmetry was looked for, except any that an order of spins or orbitals brings, so the crystal may be unstable against one.", "The hull is built from a list of measured and predicted phases of these elements, in the same method. Most of those were relaxed by a learned potential and then loosely by DFT, which in a few left the potential's cell as it was.", "In our tests the cohesive energies of 22 transition metals missed by 0.4 eV per atom on average, and a compound carries its elements' errors in proportion.", "The states at the Fermi level are averaged over about 0.1 eV.", "A label such as Se1 counts that element's sites, in the structure's order.", "Our list of phases has no other structure of this formula, so none was compared."], "values": {"formation_energy_eV_per_atom": -0.561, "energy_above_hull_meV_per_atom": 54, "cohesive_energy_eV_per_atom": 3.39, "band_gap_eV": 0.0, "states_at_fermi_level_per_eV_per_atom": 0.5, "unenhanced_sommerfeld_coefficient_mJ_per_K2_per_mol_of_atoms": 1.19, "density_g_per_cm3": 5.41, "volume_Å3_per_atom": 22.76, "magnetic_order": "none", "dimensions_of_bonding": 3, "is_polar": false, "nearest_neighbours_Å": {"Cu–Se": 2.36, "Co–Se": 2.37, "Rb–Se": 3.45}, "neighbours": {"Rb": "8 Se at 3.45 to 4.03 Å, 2 Rb at 3.67 Å and 2 Cu at 3.88 Å", "Cu": "4 Se (1 at 2.36, 2 at 2.41 and 1 at 2.45 Å) and 2 Cu at 2.55 Å [CuSe₄ tetrahedron, angles 99 to 117°]", "Co": "6 Se at 2.37 to 2.48 Å [CoSe₆ octahedron, angles 81 to 99°]", "Se1": "3 Co (1 at 2.37 and 2 at 2.41 Å) and 2 Rb at 3.45 Å", "Se2": "3 Cu (2 at 2.41 and 1 at 2.45 Å), 1 Co at 2.48 Å and 3 Rb (2 at 3.51 and 1 at 4.03 Å)", "Se3": "1 Cu at 2.36 Å, 2 Co at 2.45 Å and 3 Rb (2 at 3.45 and 1 at 3.61 Å)"}, "shortest_distances_of_other_pairs_Å": {"Cu–Co": 3.09, "Co–Co": 3.57}, "lowest_mixture_of_other_formulas": [{"formula": "CuCo2Se4", "space_group": "Fd-3m", "share_of_atoms": 0.347, "formation_energy_eV_per_atom": -0.361, "structure_is_by_analogy": true}, {"formula": "RbCu2Se2", "space_group": "I4/mmm", "share_of_atoms": 0.293, "formation_energy_eV_per_atom": -0.65, "structure_is_by_analogy": true}, {"formula": "Rb2Co3Se4", "space_group": "Ibam", "share_of_atoms": 0.203, "formation_energy_eV_per_atom": -0.731, "structure_is_by_analogy": true}, {"formula": "Rb2Se3", "space_group": "Cmc2_1", "share_of_atoms": 0.158, "formation_energy_eV_per_atom": -0.96, "structure_is_from": "the Materials Project"}], "energy_above_that_mixture_meV_per_atom": 54}, "structure": {"cell": {"a": 8.521, "b": 3.667, "c": 9.736, "beta": 116.13}, "sites": [["Rb", "2e", 0.0274, 0.25, 0.2639], ["Cu", "2e", 0.528, 0.25, 0.5993], ["Co", "2e", 0.4747, 0.25, 0.1465], ["Se", "2e", 0.3543, 0.25, 0.8756], ["Se", "2e", 0.6668, 0.25, 0.426], ["Se", "2e", 0.72, 0.25, 0.8635]], "relaxed_in": "r²SCAN", "before_relaxation": {"source": "a calculated one from the Open Quantum Materials Database", "space_group": "P2_1/m", "cell": {"a": 8.398, "b": 3.715, "c": 9.794, "beta": 115.29}, "sites": [["Rb", "2e", 0.0269, 0.25, 0.2722], ["Cu", "2e", 0.5315, 0.25, 0.6004], ["Co", "2e", 0.4726, 0.25, 0.1482], ["Se", "2e", 0.3585, 0.25, 0.8795], ["Se", "2e", 0.6689, 0.25, 0.4224], ["Se", "2e", 0.723, 0.25, 0.863]]}}, "notes_on_the_results": {"notes": ["Through its 4 Se, Cu shares edges with 2 Cu and 2 Co, and corners with 2 Cu (Cu–Se–Cu 99°) and 1 Co. Through its 6 Se, Co shares edges with 2 Cu and 4 Co, and a corner with 1 Cu. That count leaves out Rb.", "The formation energy is relative to bcc Rb, fcc Cu, ferromagnetic fcc Co (lower in r²SCAN than its usual form) and trigonal Se.", "No lower state came from starting with parallel or opposed spins. The relaxation ended with a net 0.14 μB in its cell of 12 atoms, which counts as only a trace, so the final run had no spin."]}, "run_times": {"relaxation_and_ground_state": ["The learned potential PET-OMat, first guess at the structure, which DFT may not use (12 atoms): 9 s on 4 vCPUs (AMD EPYC).", "r²SCAN single point, 4 runs (12 atoms): from 16 s to 21 s (both of those: 120 k-points, light settings) on 4 vCPUs (Intel Xeon), summing to 74 s.", "r²SCAN single point, 15 runs: from 15 s (12 atoms, 320 k-points) to 96 s (24 atoms, 60 k-points, spin-polarised, light settings) on 16 vCPUs (Intel Xeon), summing to 9.8 min.", "r²SCAN relaxation, 2 runs (12 atoms, 144 k-points, spin-polarised, 6 steps): 59 to 72 s each on 16 vCPUs (Intel Xeon).", "r²SCAN single point with band energies (12 atoms, 168 k-points, bands at 251 k-points): 24 s on 16 vCPUs (Intel Xeon).", "Together these used 3.4 vCPU-hours."]}}